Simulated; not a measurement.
{"formula": "Pd3Cu2Ag3", "space_group": "Immm", "property": "relaxed structure and formation energy", "method": {"name": "r²SCAN", "program": "dft", "known_error": "On alloys and other crystals with few anions or none in our tests, it missed measured formation enthalpies by 0.05 eV per atom and volumes by 1.5% on average. Its competing phases and elements may have used any of our builds. Put on one zero, their energies agreed within 0.13 meV per atom in nine of ten, but about one magnetic run in fifty ended in another state."}, "notes": ["A learned potential took the relaxation's first steps, and DFT finished it. No distortion of lower symmetry was looked for, except any that an order of spins or orbitals brings, so the crystal may be unstable against one.", "The hull is built from a list of measured and predicted phases of these elements, in the same method. Most of those were relaxed by a learned potential and then loosely by DFT, which in a few left the potential's cell as it was.", "In our tests the cohesive energies of 22 transition metals missed by 0.4 eV per atom on average, and a compound carries its elements' errors in proportion.", "The states at the Fermi level are averaged over about 0.1 eV.", "A label such as Pd1 counts that element's sites, in the structure's order.", "The formation energy is relative to fcc Pd (ferromagnetic in r²SCAN, unlike the real metal; the moments lower that metal by about 10 meV per Pd atom), fcc Cu and fcc Ag.", "Our list of phases has no other structure of this formula, so none was compared."], "values": {"formation_energy_eV_per_atom": -0.063, "energy_above_hull_meV_per_atom": 36, "cohesive_energy_eV_per_atom": 3.65, "band_gap_eV": 0.0, "states_at_fermi_level_per_eV_per_atom": 0.23, "unenhanced_sommerfeld_coefficient_mJ_per_K2_per_mol_of_atoms": 0.53, "density_g_per_cm3": 10.74, "volume_Å3_per_atom": 14.88, "magnetic_order": "none", "dimensions_of_bonding": 3, "is_polar": false, "nearest_neighbours_Å": {"Pd–Cu": 2.59, "Cu–Ag": 2.64, "Pd–Ag": 2.81}, "neighbours": {"Pd1": "8 Ag (4 at 2.81 and 4 at 2.82 Å) and 4 Pd at 2.88 Å [cuboctahedron]", "Pd2": "4 Cu (2 at 2.59 and 2 at 2.63 Å), 6 Ag (4 at 2.82 and 2 at 2.85 Å) and 2 Pd at 2.88 Å [cuboctahedron]", "Cu": "4 Pd (2 at 2.59 and 2 at 2.63 Å), 4 Ag (2 at 2.64 and 2 at 2.66 Å) and 4 Cu at 2.82 Å [cuboctahedron]", "Ag1": "8 Pd (4 at 2.82 and 4 at 2.85 Å) and 4 Ag at 2.84 Å [cuboctahedron]", "Ag2": "4 Cu (2 at 2.64 and 2 at 2.66 Å), 6 Pd (2 at 2.81 and 4 at 2.82 Å) and 2 Ag at 2.84 Å [cuboctahedron]"}, "lowest_mixture_of_other_formulas": [{"formula": "PdAg3", "space_group": "P4/mmm", "share_of_atoms": 0.5, "formation_energy_eV_per_atom": -0.075, "structure_is_by_analogy": true}, {"formula": "PdCu", "space_group": "Pm-3m", "share_of_atoms": 0.5, "formation_energy_eV_per_atom": -0.124, "structure_is_from": "the Materials Project"}], "energy_above_that_mixture_meV_per_atom": 36}, "structure": {"cell": {"a": 3.942, "b": 4.026, "c": 14.999}, "sites": [["Pd", "2a", 0, 0, 0], ["Pd", "4j", 0.5, 0, 0.3628], ["Cu", "4i", 0, 0, 0.2503], ["Ag", "2c", 0.5, 0.5, 0], ["Ag", "4j", 0.5, 0, 0.1337]], "relaxed_in": "r²SCAN", "before_relaxation": {"source": "a calculated one from the Alexandria database", "space_group": "Immm", "cell": {"a": 4.011, "b": 4.082, "c": 15.14}, "sites": [["Pd", "2a", 0, 0, 0], ["Pd", "4j", 0.5, 0, 0.363], ["Cu", "4i", 0, 0, 0.2504], ["Ag", "2c", 0.5, 0.5, 0], ["Ag", "4j", 0.5, 0, 0.1333]]}}, "notes_on_the_results": {"notes": ["No lower state came from starting with parallel spins."]}, "run_times": {"relaxation_and_ground_state": ["The learned potential PET-MAD, first guess at the structure, which DFT may not use (8 atoms): 12 s on 4 vCPUs (AMD EPYC).", "r²SCAN single point, 5 runs (8 atoms): from 11 s (72 k-points, spin-polarised) to 25 s (800 k-points) on 4 vCPUs (AMD EPYC), summing to 81 s.", "r²SCAN relaxation, 2 runs (8 atoms): 9 s (320 k-points, 6 steps) and 17 s (800 k-points, 7 steps) on 16 vCPUs (AMD EPYC).", "r²SCAN single point with band energies (8 atoms, 384 k-points, bands at 296 k-points): 14 s on 16 vCPUs (AMD EPYC).", "Together these used 17 vCPU-minutes."]}}